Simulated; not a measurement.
{"material": "amorphous Co₆₉B₃₁", "nominal_atomic_percent": {"B": 31.0, "Co": 69.0}, "how_its_cells_were_made": "The learned potential PET-OMat-S 1.0 cooled 4 melts of about 100 atoms (starting temperature 2500 to 2700 K) at 68 to 73 K/ps, with its pressure corrected to DFT's, to 45% of their starting temperature, and then to 300 K in a few ps. VASP, in r²SCAN at one k-point, with collinear spin from a ferromagnetic start, then relaxed each glass's atoms and volume at 0 K. So fast a quench leaves more disorder than a real glass has, and the composition may really crystallise or unmix.", "cell": "Number 4 of 4. One cell's values scatter about the glass's.", "atoms_in_the_cell": {"B": 31, "Co": 69}, "structure": {"method": "A learned potential's quench, relaxed in r²SCAN by VASP.", "cubic_cell_side_angstrom": 9.682, "positions_angstrom": {"B": [[1.16, 5.94, 2.49], [0.95, 2.56, 7.69], [8.99, 1.43, 1.13], [8.31, 9.05, 4.25], [7.42, 1.11, 5.03], [7.88, 6.29, 2.44], [3.48, 6.92, 5.62], [6.94, 8.0, 7.02], [5.28, 7.87, 2.95], [5.82, 2.79, 8.57], [0.45, 9.53, 6.3], [3.21, 0.02, 7.63], [6.34, 6.82, 5.9], [6.41, 2.68, 2.51], [7.9, 4.11, 6.25], [8.55, 5.69, 8.66], [7.88, 7.62, 5.24], [0.13, 8.59, 9.44], [2.75, 6.75, 8.47], [3.46, 3.95, 3.15], [4.09, 0.8, 3.75], [5.06, 3.16, 5.38], [5.12, 4.47, 8.39], [6.07, 0.39, 6.29], [0.46, 8.47, 7.7], [2.4, 2.0, 1.03], [4.29, 4.43, 1.69], [1.47, 2.09, 4.34], [0.05, 3.18, 4.34], [7.12, 4.56, 2.57], [8.5, 3.99, 9.44]], "Co": [[7.11, 4.25, 8.12], [5.07, 6.54, 4.48], [3.37, 5.96, 2.75], [9.53, 5.06, 5.24], [0.3, 5.01, 0.59], [7.99, 6.11, 6.75], [3.55, 4.84, 5.16], [2.36, 8.29, 6.55], [3.97, 3.19, 7.06], [1.81, 1.22, 6.25], [9.55, 9.41, 2.59], [7.55, 5.64, 0.62], [9.29, 7.13, 3.7], [8.16, 3.15, 1.51], [7.33, 8.19, 2.56], [6.72, 9.58, 8.33], [1.82, 6.65, 4.48], [2.29, 3.98, 1.43], [1.07, 0.46, 0.8], [0.6, 2.34, 2.47], [5.75, 6.14, 2.16], [2.42, 1.58, 8.62], [2.09, 6.45, 0.68], [5.99, 3.94, 0.83], [6.55, 2.33, 6.59], [8.14, 9.48, 6.34], [8.13, 9.47, 0.58], [4.09, 0.58, 5.81], [4.29, 5.77, 0.15], [3.34, 2.51, 4.53], [6.14, 1.49, 0.64], [5.4, 4.15, 3.6], [1.63, 3.56, 6.05], [1.65, 4.27, 3.75], [5.72, 1.72, 4.26], [3.9, 7.95, 1.37], [1.27, 8.99, 4.48], [2.36, 0.72, 2.83], [6.17, 7.91, 0.51], [2.1, 8.66, 9.02], [6.25, 8.9, 4.63], [2.24, 4.41, 8.58], [0.54, 2.72, 0.0], [7.92, 2.08, 8.87], [4.83, 1.07, 8.08], [3.81, 0.48, 0.54], [4.35, 8.13, 8.69], [5.32, 0.07, 2.38], [9.35, 7.27, 1.23], [9.63, 4.33, 7.7], [3.64, 8.49, 4.06], [9.0, 2.37, 6.45], [4.91, 8.17, 6.49], [9.19, 4.78, 2.86], [8.14, 7.68, 8.68], [9.41, 1.1, 4.58], [7.58, 1.03, 2.81], [0.12, 7.45, 6.02], [7.73, 3.19, 4.33], [6.12, 6.45, 8.27], [0.66, 6.66, 8.5], [4.06, 5.84, 7.31], [7.34, 5.71, 4.32], [4.02, 3.02, 9.58], [1.79, 8.01, 2.39], [4.27, 2.34, 2.19], [0.09, 0.68, 8.2], [1.78, 5.81, 6.66], [5.9, 4.77, 6.1]]}}, "density": {"method": "The volume that VASP's r²SCAN gave after the learned potential's quench.", "known_error": "Against 31 measured amorphous metals it was 3% high on average, and its root-mean-square error in a change was 9%.", "g_per_cm3": 8.05}}